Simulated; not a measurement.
{"formula": "Sc4NiIr2", "space_group": "R-3m", "property": "optical response and colour of a metal", "method": {"name": "r²SCAN", "program": "dft", "known_error": "In our tests on 21 metals, its reflectance near 633 nm missed the measured one by 4 percentage points in the median, but by 19 to 28 in copper, TiN and AuAl₂, and in an earlier test by 38 in VN."}, "notes": ["The spectrum is that of independent particles, without local fields or spin–orbit coupling. The free electrons' damping isn't calculated, but taken as 0.1 eV. The transitions between bands are smeared by 0.1 eV, and their lifetimes, which would smooth peaks and dips, are left out.", "A reflectance is a flat surface's at normal incidence, and the colour is that of its mirror reflection in daylight. They and ε are means over polarisations. The film is free-standing and has that mean ε, and the sunlight is AM1.5G. The sphere is far smaller than the wavelength, and a value for a range is a mean over photon energy. The dip is the lowest clear local minimum from 390 to 750 nm, and its place is only rough.", "The lowest plasmon is taken as the first energy at which ε₁ rises through zero with an ε₂ under 2, or under 5 if that zero is sharp. The strongest peak of energy loss can lie far higher. Over 8 eV ε₁ often grazes zero, so the plasmon can be many eV wide, and another zero could have counted. Its energy hasn't been tested against measurement."], "values": {"unscreened_plasma_energy_of_free_electrons_eV": 4.11, "polarisation_of_plasmon_and_onset": "none, as they are those of the mean ε", "lowest_plasmon_eV": 11.83, "interband_onset_eV": null, "reflectance_percent": {"450 nm": 37, "550 nm": 44, "633 nm": 55, "650 nm": 56}, "permittivity_at_633_nm": {"ε1": -3.7, "ε2": 16}, "dip_in_reflectance": {"wavelength_nm": 430, "reflectance_percent": 37}, "interband_ε2": {"0.5 eV": 30, "0.75 eV": 25, "1 eV": 28, "1.25 eV": 22, "1.5 eV": 26, "2 eV": 15, "3 eV": 10, "5 eV": 11}, "plasmonic_quality_−ε1/ε2_at_633_nm": 0.24, "colour_CIELAB": {"L*": 74, "a*": 5, "b*": 9, "C*": 11}, "sunlight_absorbed_by_an_opaque_piece_percent": 47, "daylight_through_a_10_nm_film_percent": 35, "width_of_hyperbolic_range_eV": 0.0, "absorption_of_a_small_sphere_in_water_um2_per_um3": {"400 to 700 nm": 18, "700 to 1350 nm": 5.4}, "mean_interband_ε2_from_800_to_2500_nm": 25}, "structure": {"cell": {"a": 4.494, "c": 21.959}, "sites": [["Sc", "6c", 0, 0, 0.1266], ["Sc", "6c", 0, 0, 0.3775], ["Ni", "3a", 0, 0, 0], ["Ir", "6c", 0, 0, 0.2523]], "relaxed_in": "r²SCAN", "starting_structure": "a calculated one from the Alexandria database"}, "ground_state": {"method": "r²SCAN", "program": "dft", "energy_above_hull_meV_per_atom": 0, "magnetic_order": "none"}, "notes_on_the_results": {"notes": ["The mean ε₁ first rises through zero at 0.86 eV, but with an ε₂ of 30 that is too damped to count as a plasmon. The lowest zero that is sharp, or has little loss, is the plasmon at 11.83 eV.", "Up to 8 eV, the mean ε₂ of the transitions between bands has a local peak of 14 at 4.1 eV. It is already over 1 at 0.3 eV, the lowest energy that is looked at, so no onset is given. A clear window, in which it stays under 1 just above the plasmon, is looked for only where the plasmon lies under 5 eV.", "The absorption of a small sphere of it in water has no strong, clear peak between 0.5 and 5 eV, but rises to 48 μm² per μm³ by 5 eV. The sphere's plasmon needs ε₁ near −3.5 and a small ε₂.", "From 2.20 eV to 2.31 eV, ε₁ is negative for one polarisation and positive for another, and that is the widest of several such stretches. But to count as hyperbolic it has to be larger in size than ε₂ in both, and no such range is 0.05 eV wide. Within that stretch it comes nearest at 2.24 eV, where ε is −0.88 + 12i across c and 0.77 + 10i along c."]}, "run_times": {"this_property": ["r²SCAN single point with independent-particle optics (7 atoms, 500 k-points, 122 bands, k·p interpolation between the k-points): 65 s on 4 vCPUs (AMD EPYC)."]}}